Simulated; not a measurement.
{"formula": "MnCuAu6", "space_group": "C2/m", "property": "magnetic ground state among collinear orders", "method": {"name": "r²SCAN", "program": "dft", "known_error": "On metals of V to Ni other than oxides and halides in our tests, it told rightly whether a magnet has a net moment or is an antiferromagnet in 82 of 96, made strong magnets' net moments 14% too large on average, and gave moments to 13 of 22 that have no magnetic order. Its competing phases and elements may have used any of our builds. Put on one zero, their energies agreed within 0.13 meV per atom in nine of ten, but about one magnetic run in fifty ended in another state."}, "notes": ["The moments are spins alone, and a site's is that within a sphere whose radius is about 0.4 of its atom's shortest bond.", "A label such as Au2 counts that element's sites, in the structure's order.", "The values with spin–orbit coupling rest on a further run, with no atom moved and the spins started along c. All the others leave it out.", "Plain r²SCAN's moments in the antiferromagnetic metals that we tested were about right where the measured ones are large, but 1 to 2 μB too high where those are about 2 μB or less. Plain r²SCAN also gives moments, small or large, to many metals that have no magnetic order."], "caution": "Some of these results are doubtful; see the notes after them.", "structure": {"cell": {"a": 9.154, "b": 4.008, "c": 8.041, "beta": 116.17}, "sites": [["Mn", "2a", 0, 0, 0], ["Cu", "2c", 0, 0, 0.5], ["Au", "4i", 0.2492, 0, 0.3761], ["Au", "4i", 0.2511, 0, 0.8739], ["Au", "4i", 0.4994, 0, 0.2544]], "relaxed_in": "r²SCAN", "starting_structure": "a calculated one from the Alexandria database"}, "values": {"magnetic_order": "antiferromagnetic", "kind_of_order_is_decided_in_this_method": true, "net_moment_μB_per_formula_unit": 0.0, "site_moments_μB": {"Mn": [4.32, -4.32], "Au2": [0.03, -0.03]}, "with_spin_orbit": {"sizes_of_spin_moments_μB": {"Mn": 4.31}}, "without_it_on_the_same_k_points": {"sizes_of_spin_moments_μB": {"Mn": 4.32}}, "list_of_orders": [{"order": "the ground state's order (spins opposed in none of the Mn–Mn pairs at 4.06 Å, none at 4.98 Å and all at 7.54 Å)", "energy_meV_per_magnetic_atom": -7.1}, {"order": "parallel spins", "energy_meV_per_magnetic_atom": 0}, {"order": "spins opposed in half of the Mn–Mn pairs at 4.06 Å, 1/4 at 4.98 Å and 1/4 at 7.54 Å", "energy_meV_per_magnetic_atom": 12.7}, {"order": "spins opposed in none of the Mn–Mn pairs at 4.06 Å, all at 4.98 Å and none at 7.54 Å", "energy_meV_per_magnetic_atom": 22}, {"order": "spins opposed in all of the Mn–Mn pairs at 4.06 Å, half at 4.98 Å and half at 7.54 Å", "energy_meV_per_magnetic_atom": 26}]}, "ground_state": {"method": "r²SCAN", "program": "dft", "energy_above_hull_meV_per_atom": 21}, "notes_on_the_results": {"notes": ["By their coarse meshes of k-points, the list's energies can be several meV off.", "Spins are parallel out to 5.00 Å, and opposed in half of the Mn–Mn pairs at 7.56 Å and in none at 8.02 Å. The spins form alternating (001) layers, 7.2 Å apart.", "This is the lowest state found from six collinear starts. The list's distances and energies, per Mn, are from rougher runs with fewer k-points, on the structure relaxed from parallel spins. With the two compared states relaxed and with the full k-points, this state lies 10.9 meV per Mn below parallel spins. The list leaves out further states, from +35 up."]}}